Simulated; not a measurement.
{"material": "amorphous SiO₂/largely crystalline HfO₂ with an oxide layer of 75% Sn and 25% Na", "family": "dipole layers between amorphous silica and largely crystalline hafnia", "design": {"dopant": "Na", "codopant": "Sn", "share": 75}, "added_cations_1e14_per_cm2": {"Na": 1.81, "Sn": 5.44}, "method": "Learned potentials made this structure. NEP89 quenched the two films, and PET-MAD relaxed them, and then, with every mass set to 25 u, melted the middle of the stack at 5000 K, held it at 3200 K for 4.5 ps, cooled it to 1400 K in 9 ps and then to 100 K, and relaxed it. r²SCAN at 500 eV (PAW, Γ point, dipole correction) then relaxed it for up to 12 steps, towards 0.12 eV/Å. Atoms tagged 0 stayed where the potentials put them, and those tagged 2 moved as one body. The undoped stacks' and crystalline oxides' values were calculated beforehand in the DFT code, with the same PAW files. A threshold shift is the vacuum step of a blank, which is the same stack with a layer of HfO₂, less this stack's.", "check_against_measurements": "This method missed its check: for six elements, differences between mean shifts were 0.32 V off, where 0.25 was allowed and predicting no change gives 0.44. That supports a large change's direction, and not its size. The other quantities are unchecked. No measured shift was compared for Na. No measured shift was compared for Sn.", "limits": "There is no silicon channel, gate metal or fixed charge, and the layer was put at the interface by hand. The potentials have no explicit long-range electrostatics. PET-MAD's energies favour large dipoles more than r²SCAN's do, so it probably exaggerates differences between layers. The slab's free faces can set its gap. The melt's height is fixed by an assumed volume for each oxide, which the added thickness mostly repeats.", "note": "This is one small glass. Its step scatters from glass to glass by 0.6 to 1.2 V, depending on the layer, so only the mean of many is a prediction. A state's shares are as the DFT code divides it among the atoms, and another division would give other shares.", "zero_of_the_shifts": "The blank only adds HfO₂ to HfO₂, which should shift nothing, yet its vacuum step lies 0.26 ± 0.05 V from that of the stack with no layer, for an unknown cause. So the zero of these shifts is unsure by about that much, and those from the blank were mostly more negative than the measured ones.", "threshold_shift_of_all_cells_V": {"mean": -0.454, "standard_error": 0.077, "cells": 123, "mean_from_the_stack_with_no_layer": -0.196}, "r2SCAN": {"vacuum_step_hafnia_less_silica_eV": -2.047, "slab_gap_eV": 1.594, "highest_filled_state_shares": {"O": 0.95, "Si": 0.05, "Hf": 0.0, "Na": 0.0, "Sn": 0.0}, "lowest_empty_state_shares": {"O": 0.52, "Si": 0.01, "Hf": 0.03, "Na": 0.0, "Sn": 0.43}, "threshold_shift_V": 1.28, "largest_force_left_eV_per_angstrom": 0.104, "dopants": {"Na": {"effective_coordination_number": 2.84, "oxygen_bond_angstrom": 2.341, "share_of_its_oxygens_on_Si": 0.83, "share_of_its_oxygens_on_Hf": 0.17}, "Sn": {"effective_coordination_number": 4.49, "oxygen_bond_angstrom": 2.058, "share_of_its_oxygens_on_Si": 0.33, "share_of_its_oxygens_on_Hf": 0.67}}, "Si_O_Si_bridges": 43, "oxygens_on_one_Si": 10, "O_O_bonds": 1}, "structure_from_the_learned_potentials": {"cell_angstrom": [10.5, 10.5, 29.0], "elements": "O Si Si O O Si Si O O Si O O O O O O Si Si O O O O O Si O O O O O Si O O Si Si Si O O O O O Si O Si O O Si O Si O O O O O O Si Si Si O Si O Si O O O O O Si Si Si O O O O O Hf O O O O O Hf O Hf O Hf O O O O Hf O O O O O Hf O Hf Hf O Hf O O Hf Hf O O O O Hf O O Hf O O Hf Hf O Hf Hf O Hf Hf O O O Hf O O O O Hf O Hf O O Hf Hf O O O O O O O Na O O Sn O O O Sn Sn Sn Sn O O O O O Sn O Na O", "tags": "100010010110110111110011000011111010011100101100100110011100101100100111222212212121221211222221122221211212112212211212111111212112211222111111111111111111111111111", "positions_angstrom": [[2.451, 4.599, 10.092], [0.858, 0.258, 6.503], [0.683, 7.931, 6.155], [0.767, 7.976, 7.785], [7.26, 10.324, 15.298], [5.648, 7.048, 6.41], [1.409, 3.101, 6.568], [5.096, 1.208, 16.331], [6.904, 7.275, 5.357], [2.51, 1.907, 11.743], [0.098, 9.056, 12.06], [8.52, 2.298, 8.03], [6.089, 1.717, 13.869], [5.695, 0.203, 11.707], [2.857, 6.079, 7.875], [1.884, 0.448, 12.04], [2.64, 7.05, 13.359], [4.988, 0.946, 12.96], [8.97, 7.229, 11.017], [1.939, 9.029, 10.11], [10.346, 3.455, 6.31], [1.143, 9.414, 5.621], [9.794, 3.838, 13.954], [9.363, 8.752, 10.998], [4.306, 6.373, 5.754], [8.108, 4.556, 6.809], [7.948, 8.412, 7.442], [8.141, 2.042, 5.557], [8.127, 9.745, 11.407], [7.99, 2.86, 9.471], [0.174, 5.437, 10.916], [2.116, 5.76, 12.531], [6.44, 1.294, 15.396], [8.178, 8.204, 5.821], [6.935, 0.062, 10.668], [1.36, 10.481, 8.026], [1.685, 6.778, 5.627], [2.904, 1.927, 10.154], [6.418, 9.622, 9.433], [2.635, 8.41, 12.499], [8.206, 0.493, 6.111], [6.148, 6.028, 7.558], [8.784, 5.085, 13.585], [6.993, 0.261, 7.206], [1.879, 7.414, 14.797], [1.636, 9.374, 11.673], [1.627, 2.932, 8.155], [8.802, 3.104, 6.634], [9.938, 9.33, 9.57], [5.395, 8.51, 7.139], [6.852, 3.969, 9.06], [9.075, 3.743, 10.244], [4.612, 6.216, 10.143], [9.749, 0.4, 6.625], [2.838, 5.842, 6.281], [2.798, 3.18, 9.189], [9.049, 5.507, 10.616], [8.215, 5.164, 12.057], [6.639, 9.308, 7.874], [1.596, 1.596, 5.935], [1.474, 4.749, 11.466], [2.412, 4.269, 5.995], [6.68, 3.803, 18.064], [7.384, 1.563, 10.248], [9.667, 7.594, 5.632], [8.064, 9.692, 5.116], [3.753, 5.466, 9.116], [0.899, 9.18, 8.876], [7.376, 5.182, 8.126], [8.419, 5.927, 9.11], [1.539, 3.201, 11.99], [4.098, 3.909, 8.579], [4.62, 6.534, 22.072], [4.29, 8.283, 23.883], [3.142, 10.034, 23.458], [7.099, 4.784, 23.837], [0.736, 9.975, 18.353], [9.543, 8.286, 23.881], [7.142, 10.037, 21.878], [8.732, 10.076, 18.035], [0.478, 1.284, 22.351], [3.26, 8.142, 19.724], [5.734, 4.783, 22.359], [9.912, 8.392, 16.286], [3.144, 3.033, 23.455], [1.847, 4.789, 23.834], [3.341, 1.172, 20.053], [7.148, 6.528, 21.876], [1.236, 2.491, 18.222], [7.343, 10.04, 19.778], [4.618, 3.034, 22.064], [4.616, 10.036, 22.073], [9.869, 6.537, 22.068], [1.845, 1.284, 23.824], [9.542, 4.789, 23.884], [2.188, 9.969, 19.742], [0.754, 8.133, 20.172], [8.398, 6.534, 23.461], [5.733, 1.286, 22.362], [9.54, 1.28, 23.879], [8.396, 3.035, 23.466], [6.066, 1.435, 19.982], [1.892, 3.038, 21.871], [2.418, 2.965, 19.847], [4.857, 4.809, 18.533], [7.148, 3.034, 21.879], [0.811, 1.267, 20.248], [9.868, 3.038, 22.075], [1.994, 2.116, 14.796], [10.058, 1.228, 18.632], [9.862, 10.034, 22.062], [7.101, 8.284, 23.829], [9.879, 4.935, 18.505], [1.892, 10.031, 21.87], [1.897, 6.533, 21.871], [7.557, 3.104, 19.8], [7.346, 6.622, 19.812], [4.287, 1.288, 23.883], [4.751, 8.32, 18.305], [3.144, 6.533, 23.459], [3.337, 4.815, 20.018], [0.555, 3.21, 15.402], [2.105, 6.431, 19.626], [6.007, 8.341, 20.25], [0.786, 4.782, 20.058], [9.326, 4.903, 16.442], [0.483, 4.788, 22.356], [3.328, 6.149, 17.905], [1.849, 8.286, 23.828], [8.551, 4.884, 20.079], [1.044, 3.695, 17.451], [8.396, 10.033, 23.46], [7.098, 1.288, 23.838], [9.975, 8.293, 18.558], [8.546, 8.413, 20.012], [4.289, 4.78, 23.878], [0.482, 8.287, 22.353], [5.73, 8.285, 22.359], [8.562, 1.205, 20.03], [3.974, 2.966, 18.378], [6.024, 4.754, 20.263], [9.153, 3.037, 18.455], [6.036, 9.936, 18.238], [3.483, 10.076, 18.113], [3.929, 2.086, 12.487], [5.544, 8.573, 14.487], [8.721, 6.645, 18.299], [5.129, 4.897, 16.344], [4.756, 1.115, 18.397], [4.119, 6.613, 13.908], [0.708, 6.634, 17.94], [4.27, 10.365, 13.907], [9.067, 10.191, 16.043], [7.191, 4.314, 16.185], [0.178, 6.534, 15.63], [2.825, 0.272, 15.394], [1.603, 5.04, 15.513], [7.504, 2.367, 15.932], [9.581, 6.46, 13.998], [4.471, 7.971, 16.365], [10.138, 1.316, 16.327], [3.61, 6.213, 15.867], [5.943, 6.615, 18.376], [5.838, 5.519, 11.893], [7.333, 5.033, 14.379]]}, "structure_after_r2SCAN": {"cell_angstrom": [10.5, 10.5, 29.0], "elements": "O Si Si O O Si Si O O Si O O O O O O Si Si O O O O O Si O O O O O Si O O Si Si Si O O O O O Si O Si O O Si O Si O O O O O O Si Si Si O Si O Si O O O O O Si Si Si O O O O O Hf O O O O O Hf O Hf O Hf O O O O Hf O O O O O Hf O Hf Hf O Hf O O Hf Hf O O O O Hf O O Hf O O Hf Hf O Hf Hf O Hf Hf O O O Hf O O O O Hf O Hf O O Hf Hf O O O O O O O Na O O Sn O O O Sn Sn Sn Sn O O O O O Sn O Na O", "tags": "100010010110110111110011000011111010011100101100100110011100101100100111222212212121221211222221122221211212112212211212111111212112211222111111111111111111111111111", "positions_angstrom": [[2.479, 4.581, 10.08], [0.858, 0.258, 6.503], [0.683, 7.931, 6.155], [0.767, 7.976, 7.785], [7.336, 10.257, 15.281], [5.648, 7.048, 6.41], [1.409, 3.101, 6.568], [5.188, 1.131, 16.339], [6.904, 7.275, 5.357], [2.552, 1.874, 11.707], [0.119, 9.04, 12.061], [8.52, 2.298, 8.03], [6.116, 1.66, 13.876], [5.714, 0.182, 11.707], [2.857, 6.079, 7.875], [1.933, 0.411, 12.01], [2.669, 6.999, 13.349], [5.007, 0.913, 12.959], [8.992, 7.218, 11.019], [1.947, 8.99, 10.101], [10.346, 3.455, 6.31], [1.143, 9.414, 5.621], [9.845, 3.762, 13.935], [9.38, 8.742, 11.001], [4.306, 6.373, 5.754], [8.108, 4.556, 6.809], [7.948, 8.412, 7.442], [8.141, 2.042, 5.557], [8.143, 9.733, 11.42], [7.991, 2.855, 9.469], [0.201, 5.41, 10.894], [2.126, 5.711, 12.536], [6.512, 1.224, 15.385], [8.178, 8.204, 5.821], [6.959, 0.05, 10.668], [1.36, 10.481, 8.026], [1.685, 6.778, 5.627], [2.97, 1.913, 10.128], [6.439, 9.604, 9.442], [2.642, 8.366, 12.505], [8.206, 0.493, 6.111], [6.148, 6.028, 7.558], [8.862, 5.032, 13.583], [6.993, 0.261, 7.206], [1.946, 7.343, 14.814], [1.657, 9.336, 11.661], [1.627, 2.932, 8.155], [8.802, 3.104, 6.634], [9.945, 9.34, 9.581], [5.395, 8.51, 7.139], [6.852, 3.969, 9.06], [9.066, 3.733, 10.259], [4.621, 6.212, 10.118], [9.749, 0.4, 6.625], [2.838, 5.842, 6.281], [2.825, 3.164, 9.165], [9.072, 5.494, 10.615], [8.266, 5.158, 12.075], [6.639, 9.308, 7.874], [1.596, 1.596, 5.935], [1.496, 4.716, 11.444], [2.412, 4.269, 5.995], [6.776, 3.733, 18.04], [7.402, 1.55, 10.249], [9.667, 7.594, 5.632], [8.064, 9.692, 5.116], [3.754, 5.46, 9.102], [0.899, 9.18, 8.876], [7.376, 5.182, 8.126], [8.425, 5.911, 9.117], [1.569, 3.159, 11.952], [4.112, 3.909, 8.551], [4.718, 6.42, 22.054], [4.388, 8.169, 23.864], [3.24, 9.92, 23.438], [7.197, 4.67, 23.818], [0.81, 9.87, 18.345], [9.641, 8.173, 23.862], [7.24, 9.923, 21.859], [8.804, 9.98, 18.011], [0.576, 1.17, 22.332], [3.343, 8.029, 19.688], [5.833, 4.669, 22.34], [9.944, 8.289, 16.286], [3.243, 2.919, 23.436], [1.945, 4.675, 23.814], [3.433, 1.061, 20.032], [7.246, 6.414, 21.857], [1.312, 2.395, 18.222], [7.428, 9.926, 19.752], [4.716, 2.92, 22.045], [4.714, 9.923, 22.054], [9.967, 6.423, 22.049], [1.944, 1.17, 23.804], [9.64, 4.675, 23.865], [2.268, 9.86, 19.719], [0.841, 8.015, 20.146], [8.496, 6.42, 23.442], [5.831, 1.172, 22.343], [9.638, 1.166, 23.86], [8.494, 2.921, 23.447], [6.152, 1.332, 19.948], [1.99, 2.924, 21.852], [2.517, 2.862, 19.836], [4.935, 4.705, 18.501], [7.246, 2.92, 21.86], [0.906, 1.161, 20.231], [9.966, 2.924, 22.056], [2.027, 2.036, 14.786], [10.139, 1.121, 18.632], [9.96, 9.92, 22.044], [7.199, 8.17, 23.81], [9.962, 4.809, 18.5], [1.99, 9.917, 21.851], [1.995, 6.42, 21.852], [7.64, 2.997, 19.786], [7.428, 6.505, 19.793], [4.385, 1.174, 23.864], [4.827, 8.211, 18.272], [3.242, 6.419, 23.44], [3.427, 4.717, 19.999], [0.597, 3.138, 15.398], [2.19, 6.322, 19.593], [6.097, 8.235, 20.227], [0.877, 4.678, 20.036], [9.435, 4.784, 16.435], [0.581, 4.674, 22.337], [3.397, 6.038, 17.873], [1.947, 8.172, 23.809], [8.64, 4.765, 20.072], [1.126, 3.596, 17.447], [8.494, 9.919, 23.44], [7.197, 1.174, 23.819], [10.048, 8.184, 18.535], [8.635, 8.307, 19.99], [4.387, 4.666, 23.859], [0.58, 8.174, 22.334], [5.829, 8.171, 22.34], [8.648, 1.088, 20.027], [4.067, 2.853, 18.37], [6.11, 4.633, 20.239], [9.225, 2.921, 18.442], [6.113, 9.821, 18.215], [3.556, 9.975, 18.092], [3.95, 2.055, 12.492], [5.582, 8.514, 14.441], [8.801, 6.521, 18.291], [5.199, 4.791, 16.32], [4.842, 1.003, 18.371], [4.157, 6.552, 13.871], [0.783, 6.535, 17.899], [4.284, 10.326, 13.905], [9.143, 10.105, 16.024], [7.281, 4.23, 16.168], [0.269, 6.446, 15.646], [2.803, 0.188, 15.332], [1.694, 4.948, 15.507], [7.593, 2.294, 15.898], [9.689, 6.384, 14.008], [4.557, 7.841, 16.34], [10.201, 1.236, 16.33], [3.684, 6.098, 15.825], [6.019, 6.509, 18.37], [5.916, 5.577, 11.819], [7.422, 5.002, 14.401]]}, "run_times": ["melt and quench of 2 cells with the learned potential PET-MAD, 64 runs (165 atoms): 2,116 to 9,102 s each on 4 vCPUs (AMD EPYC, Intel Xeon).", "r²SCAN relaxation, 128 runs (165 atoms): 138 to 1,027 s each on 16 vCPUs (AMD EPYC, Intel Xeon).", "HSE06 single point, 4 runs (165 atoms): 750 to 912 s each on 16 vCPUs (Intel Xeon)."]}